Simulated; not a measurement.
{"title": "HF breaking the Si–Ge back bond of (*Ge)₂(*GeH)SiF, with H₂O as the proton's relay, on Si(100)-(2×1), with one H on each dimer atom", "sort": "cleavage of a back bond", "process": "chemical etching, by neutral molecules or atoms in a vacuum, with no ions, light or solvent", "equation": "(*Ge)₂(*GeH)SiF + HF(g) + H₂O(g) → (*Ge)(*GeH)SiF₂ + *GeH + H₂O(g)", "notation": "A star marks an atom that is bound to the rest of the solid, a dot a dangling bond, and (g) one molecule or atom in the gas.", "surface": "Si(100)-(2×1), with one H on each dimer atom. Ge took the place of three of the Si atoms that bind the reacting atom to the solid. On the reacting Si atom, F took the place of H.", "molecules": ["HF, hydrogen fluoride", "H₂O, water"], "series": [{"series": "A molecule breaks one of a surface atom's bonds (the etchant: HF; the surface: Si(100)-(2×1), with one H on each dimer atom; the site: 1; the bond: to *Ge (a back bond); the atom's end groups: F; the atom's bonds to the solid: 3; the atom's replaced neighbours: 3 Ge)", "what_changes": "the proton's relay", "here": "H₂O"}, {"series": "A molecule breaks one of a surface atom's bonds (the etchant: HF; the proton's relay: H₂O; the surface: Si(100)-(2×1), with one H on each dimer atom; the site: 1; the atom's end groups: F; the atom's bonds to the solid: 3; the atom's replaced neighbours: 3 Ge; the kind of bond: one to the solid)", "what_changes": "the bond", "here": "to *Ge (a back bond)"}, {"series": "A molecule breaks one of a surface atom's bonds (the etchant: HF; the proton's relay: H₂O; the surface: Si(100)-(2×1), with one H on each dimer atom; the site: 1; the atom's end groups: F; the atom's bonds to the solid: 3; the kind of bond: one to the solid)", "what_changes": "the atom's replaced neighbours, and where an atom has unlike bonds the one that breaks", "here": "3 Ge, bond to *Ge (a back bond)"}], "method": {"slab": "The slab was cut from the bulk crystal, with 7 atomic layers and an H-capped back. The lowest 2 layers and their H are held. For this record DFT relaxed all but the 32 held atoms of the slab's 80 (Ge₃Si₅₃H₂₃F), in a periodic cell of 10.87 by 10.87 Å at 90° (1.18 nm²) that is 25 Å high.", "dft": "Plane-wave PAW DFT, with a cutoff of 570 eV (around which the plane waves fade out), a 2×2 mesh of k-points shifted from Γ by 0.5 and 0.5 of a step, Gaussian smearing of 0.01 eV and a dipole correction. Each gas is one molecule in a box, at the same cutoff. Structures were converged on r²SCAN+rVV10's own forces, to 0.03 eV/Å unless a doubt says otherwise, by our optimiser, in which a learned potential only chooses the next point. Each energy is then a single point with a search for lower electronic states, magnetic ones included. The values in HSE06-D3(BJ), rev-vdW-DF2, RPBE and ωB97M-V are such single points on r²SCAN+rVV10's structures, and not those methods' own minima or saddles. RPBE has no dispersion term, so can put a state that dispersion binds, as it does a large adsorbed molecule, far too high.", "search": "Paths were searched with the potential PET-MAD (PET-MAD-S 1.6, learned from r²SCAN without spin), with D3(BJ) added. From 2 choices of reacting atoms it relaxed 168 poses with the bonds half made, tried to climb from 18 of them to saddles, and drove the bonds from 16 other starts, and found 17 paths, repeats included. 8 of the lowest paths were then tried in DFT. The record gives one that runs downhill from the gas if there is one, and otherwise the lowest, preferring those without side reactions. Each saddle has a negative curvature in DFT, and was followed down on both sides. A lower path, or another reaction altogether, may exist. Any barrier between the gas and the path's start wasn't searched for in DFT. Beside those counts, a second search from 34 new starts, with another learned potential, offered DFT two further paths. The lowest product was also sought by a second search, from new starts.", "zero_point_terms": "They are harmonic, from the vibrations of 15 atoms at and around the reacting bonds, with all the others held.", "warnings": "The optimiser's points go through the program's interface for dynamics, which can warn of a trajectory's energy whenever the search jumps to an unrelated structure. A real change of electronic state at a given structure shows against its single point, and is then listed as a doubt."}, "known_errors": ["Where 17 saddles from the same search were set against experiments, mostly for small molecules on silicon and metals, r²SCAN+rVV10's energy from the gas was off by 0.38 eV on average (70% of their mean size), and too low in 16. Against seven measured activation energies of eliminations from silanes, halodisilanes and germanes in the gas, r²SCAN+rVV10 with zero-point terms was off by 0.18 eV on average (8%), and missed our mark on the changes between like reactions (0.28 eV off, or about 100% of their mean size). On those molecules ωB97M-V (7%) and CCSD(T) (5%) met our marks. The highest step of one atom's removal didn't predict the measured activation energies of eight whole etches of Si and SiO₂, and missed our mark. Three of those, all by halogens or their atoms, had a stage for which no path to a stable product was found, and the other five were off by 0.8 eV on average (about 80%).", "In a random 44 steps with a whole barrier, a harder search from another seed moved that by a mean 0.04 eV (3%), and lowered no highest saddle by over 0.05 eV, but in two it found only a barrier 0.3 or 0.5 eV (5 or 48%) higher. Of eight with a partial or stray path, it lowered one by 1.05 eV (75% of those barriers' mean). Of 11 with no barrier, it gave a saddle in one. ", "Energies are electronic ones, extrapolated to no smearing, with no zero-point, thermal or entropy terms and no spin–orbit coupling. They hold for this slab and coverage, and the slab's size wasn't varied for this case."], "doubts": ["This is the flat monohydride, whereas a wafer that was last cleaned in HF is rougher and richer in H.", "Some of these results are doubtful; see the notes after them."], "reacting_bonds": {"mechanism_searched": "The reacting Si atom gains F, and the Ge atom from which it parts gains H. The proton goes by way of H₂O, which takes it and gives up one of its own.", "site_and_mechanism": "by a relay", "bonds_to_form": ["Si49–F81", "O83–H82", "Ge41–H84"], "bonds_to_break": ["F81–H82", "O83–H84", "Si49–Ge41"]}, "outcome": "One saddle was found on the path.", "values": [{"quantity": "barrier, for a later part of the step", "definition": "The energy of the saddle less that of the adsorbed complex. The path itself starts 0.80 eV above the latter, and no barrier between those two was calculated.", "eV": {"r²SCAN+rVV10": 1.03, "HSE06-D3(BJ)": 1.2, "rev-vdW-DF2": 1.02, "RPBE": 1.14, "ωB97M-V": 1.26}, "agreement": "The slab's 4 methods with dispersion span 0.24 eV, or 23% of r²SCAN+rVV10's value.", "zero_point_term_to_add_eV": {"r²SCAN+rVV10": -0.11}}, {"quantity": "saddle's energy from the gas, for a later part of the step", "definition": "The energy of the saddle less that of the reactants apart. It's negative where the saddle lies below the gas's level.", "eV": {"r²SCAN+rVV10": 0.14, "HSE06-D3(BJ)": 0.42, "rev-vdW-DF2": 0.24, "RPBE": 1.11, "ωB97M-V": 0.41}, "agreement": "The slab's 4 methods with dispersion agree on the sign, and span 0.28 eV, or 200% of r²SCAN+rVV10's value. RPBE, without dispersion, has the same sign as r²SCAN+rVV10.", "zero_point_term_to_add_eV": {"r²SCAN+rVV10": 0.08}}, {"quantity": "reverse barrier, for a part of the step", "definition": "The energy of the saddle less that of the path's end.", "eV": {"r²SCAN+rVV10": 1.24, "HSE06-D3(BJ)": 1.26, "rev-vdW-DF2": 1.16, "RPBE": 1.24, "ωB97M-V": 1.51}, "agreement": "The slab's 4 methods with dispersion span 0.35 eV, or 28% of r²SCAN+rVV10's value.", "zero_point_term_to_add_eV": {"r²SCAN+rVV10": 0.0}}, {"quantity": "adsorption energy", "definition": "The energy of the adsorbed complex less that of the reactants apart. It's negative where the gas binds, before it reacts. Only places near the reacting sites were searched.", "eV": {"r²SCAN+rVV10": -0.9, "HSE06-D3(BJ)": -0.77, "rev-vdW-DF2": -0.78, "RPBE": -0.03, "ωB97M-V": -0.85}, "agreement": "The slab's 4 methods with dispersion agree on the sign, and span 0.13 eV, or 14% of r²SCAN+rVV10's value.", "zero_point_term_to_add_eV": {"r²SCAN+rVV10": 0.18}}, {"quantity": "reaction energy", "definition": "The energy of the products apart less that of the reactants apart. It's negative where the step releases energy. The surface after was relaxed from this path's end, and may not be in its lowest form.", "eV": {"r²SCAN+rVV10": -0.76, "HSE06-D3(BJ)": -0.53, "rev-vdW-DF2": -0.63, "RPBE": -0.25, "ωB97M-V": -0.73}, "agreement": "The slab's 4 methods with dispersion agree on the sign, and span 0.23 eV, or 30% of r²SCAN+rVV10's value. RPBE, without dispersion, has the same sign as r²SCAN+rVV10.", "zero_point_term_to_add_eV": {"r²SCAN+rVV10": 0.01}}, {"quantity": "reaction energy before anything leaves", "definition": "The energy of the path's end less that of the reactants apart.", "eV": {"r²SCAN+rVV10": -1.11, "HSE06-D3(BJ)": -0.84, "rev-vdW-DF2": -0.92, "RPBE": -0.14, "ωB97M-V": -1.1}, "agreement": "The slab's 4 methods with dispersion agree on the sign, and span 0.27 eV, or 24% of r²SCAN+rVV10's value. RPBE, without dispersion, has the same sign as r²SCAN+rVV10.", "zero_point_term_to_add_eV": {"r²SCAN+rVV10": 0.08}}, {"quantity": "desorption energy of what leaves", "definition": "The energy of the products apart less that of the path's end. It includes the surface's relaxation afterwards, and no barrier to it was searched for.", "eV": {"r²SCAN+rVV10": 0.34, "HSE06-D3(BJ)": 0.3, "rev-vdW-DF2": 0.29, "RPBE": -0.11, "ωB97M-V": 0.37}, "agreement": "The slab's 4 methods with dispersion agree on the sign, and span 0.08 eV, or 24% of r²SCAN+rVV10's value. RPBE, without dispersion, has the opposite sign to r²SCAN+rVV10.", "zero_point_term_to_add_eV": {"r²SCAN+rVV10": -0.06}}], "notes": ["A separate search over sites and conformers found no product of this equation alone that lies more than 0.05 eV below this path's.", "No rate is given, since the barrier or the vibrations that were calculated don't support one.", "HSE06-D3(BJ)'s values are less sure, since the program warned of the saddle (dispersion reference change)."], "states": {"about": "All of these are r²SCAN+rVV10's, unless a key names another method. An atom's number is its place in the cell, and a bonded neighbour is any atom within about 1.3 times the sum of the covalent radii, which at a saddle can be a mere contact. Energies count from the surface before the step, with any arriving gas far away. An imaginary wavenumber is from DFT's curvature along a direction that the optimiser's model gave, so its size is a lower limit. Stiff vibrations are the harmonic ones above 1300 cm⁻¹, of the atoms around the reacting bonds alone. Bader's charges are left out where their basins were doubtful, and on a slab with covalent bonds between like atoms, where their signs can mislead. Löwdin's are on another scale, and are too positive by the electrons that their orbitals miss, as their mean shows. A slab's gap and edges are those of the whole thin slab at its k-points, surface states and underside included, so they aren't the material's own. Those points omit Γ, so they can overstate even the slab's gap, and serve only to compare states. Where a molecule has no bound empty level, its LUMO is a state of its box. The dipole is the whole cell's, and is positive where its positive end is on top.", "in_order": [{"state": "the surface before the step", "is": "a minimum", "lengths_Å": {"Si49–Ge41": 2.38}, "stiff_vibrations_per_cm": [2070, 2168], "bonded_neighbours_Å": {"Ge41": "Si49 2.38, Si50 2.39, Si37 2.40, Si34 2.41", "Si49": "F80 1.61, Ge48 2.38, Ge41 2.38, Ge52 2.44"}, "loewdin_charges_e": {"Ge41": -0.14, "Si49": 0.77, "mean of all atoms": 0.04}, "gap_eV": {"r²SCAN+rVV10": 1.67, "HSE06-D3(BJ)": 2.09}, "band_edges_from_the_vacuum_eV": {"r²SCAN+rVV10": {"highest_filled": -5.37, "lowest_empty": -3.7}, "HSE06-D3(BJ)": {"highest_filled": -5.62, "lowest_empty": -3.53}}, "dipole_e_Å": -0.08}, {"state": "the first arriving gas", "is": "a molecule of HF", "lengths_Å": {"F81–H82": 0.92}, "stiff_vibrations_per_cm": [4095], "bonded_neighbours_Å": {"F81": "H82 0.92", "H82": "F81 0.92"}, "loewdin_charges_e": {"F81": -0.46, "H82": 0.53, "mean of all atoms": 0.04}, "homo_lumo_gap_eV": {"r²SCAN+rVV10": 9.73, "HSE06-D3(BJ)": 10.74}}, {"state": "the second arriving gas", "is": "a molecule of H₂O", "lengths_Å": {"O83–H84": 0.96}, "stiff_vibrations_per_cm": [1643, 3811, 3912], "bonded_neighbours_Å": {"O83": "H84 0.96, H85 0.96", "H84": "O83 0.96"}, "loewdin_charges_e": {"O83": -0.73, "H84": 0.43, "mean of all atoms": 0.04}, "homo_lumo_gap_eV": {"r²SCAN+rVV10": 7.22, "HSE06-D3(BJ)": 7.97}}, {"state": "the adsorbed complex", "is": "a minimum off the path, the lowest that was found with the gas whole, which may lie at another site", "energy_eV": -0.9, "lengths_Å": {"O83–H82": 1.5, "F81–H82": 0.98, "O83–H84": 0.97, "H85–F80": 1.85, "F81–Si50": 2.77}, "stiff_vibrations_per_cm": [1649, 2072, 2181, 2877, 3663, 3749], "bonded_neighbours_Å": {"Si50": "H73 1.49, Si42 2.35, Si53 2.39, Ge41 2.40", "F80": "Si49 1.64", "F81": "H82 0.98", "H82": "F81 0.98", "O83": "H84 0.97, H85 0.97", "H84": "O83 0.97", "H85": "O83 0.97"}, "loewdin_charges_e": {"Si50": 0.22, "F80": -0.48, "F81": -0.48, "H82": 0.45, "O83": -0.65, "H84": 0.42, "H85": 0.42, "mean of all atoms": 0.04}, "gap_eV": {"r²SCAN+rVV10": 1.66, "HSE06-D3(BJ)": 2.09}, "dipole_e_Å": 0.01}, {"state": "the path's start", "is": "a minimum", "energy_eV": -0.1, "lengths_Å": {"Si49–F81": 1.75, "O83–H82": 1.06, "Ge41–H84": 3.67, "F81–H82": 1.33, "O83–H84": 0.98, "Si49–Ge41": 2.56}}, {"state": "the saddle", "is": "a saddle", "energy_eV": 0.14, "lengths_Å": {"Si49–F81": 1.64, "O83–H82": 0.98, "Ge41–H84": 1.92, "F81–H82": 1.69, "O83–H84": 1.14, "Si49–Ge41": 3.15}, "angles_deg": {"H82–F81–Si49": 129, "Ge41–Si49–F81": 81, "F81–H82–O83": 135, "H84–O83–H82": 99, "O83–H84–Ge41": 163, "Si49–Ge41–H84": 67}, "imaginary_wavenumber_per_cm": 190, "stiff_vibrations_per_cm": [1527, 1575, 2059, 2140, 3272, 3499], "bonded_neighbours_Å": {"Ge41": "H84 1.92, Si37 2.40, Si50 2.41, Si34 2.42", "Si49": "F80 1.63, F81 1.64, Ge52 2.40, Ge48 2.44", "F81": "Si49 1.64", "H82": "O83 0.98", "O83": "H82 0.98, H85 0.99, H84 1.14", "H84": "O83 1.14, Ge41 1.92"}, "loewdin_charges_e": {"Ge41": -0.34, "Si49": 1.13, "F81": -0.48, "H82": 0.45, "O83": -0.5, "H84": 0.29, "mean of all atoms": 0.04}, "gap_eV": {"r²SCAN+rVV10": 1.43, "HSE06-D3(BJ)": 1.82}, "dipole_e_Å": 0.16}, {"state": "the path's end", "is": "a minimum", "energy_eV": -1.11, "lengths_Å": {"Si49–F81": 1.62, "O83–H82": 0.97, "Ge41–H84": 1.54, "F81–H82": 1.88, "O83–H84": 2.98, "Si49–Ge41": 3.54}, "stiff_vibrations_per_cm": [1628, 2001, 2061, 2194, 3746, 3865], "bonded_neighbours_Å": {"Ge41": "H84 1.54, Si37 2.37, Si50 2.38, Si34 2.38", "Si49": "F80 1.62, F81 1.62, Ge52 2.41, Ge48 2.44", "F81": "Si49 1.62", "H82": "O83 0.97", "O83": "H85 0.96, H82 0.97", "H84": "Ge41 1.54"}, "loewdin_charges_e": {"Ge41": 0.05, "Si49": 1.21, "F81": -0.47, "H82": 0.41, "O83": -0.72, "H84": -0.07, "mean of all atoms": 0.04}, "gap_eV": {"r²SCAN+rVV10": 1.75, "HSE06-D3(BJ)": 2.19}, "dipole_e_Å": 0.02}, {"state": "the surface after the step", "is": "a minimum", "lengths_Å": {"Si49–F81": 1.6, "Ge41–H84": 1.54, "Si49–Ge41": 3.54}, "stiff_vibrations_per_cm": [2034, 2063, 2179], "bonded_neighbours_Å": {"Ge41": "H84 1.54, Si37 2.37, Si50 2.38, Si34 2.38", "Si49": "F81 1.60, F80 1.61, Ge52 2.42, Ge48 2.44", "F81": "Si49 1.60", "H84": "Ge41 1.54"}, "loewdin_charges_e": {"Ge41": 0.03, "Si49": 1.24, "F81": -0.47, "H84": -0.06, "mean of all atoms": 0.04}, "gap_eV": {"r²SCAN+rVV10": 1.76, "HSE06-D3(BJ)": 2.19}, "band_edges_from_the_vacuum_eV": {"r²SCAN+rVV10": {"highest_filled": -5.53, "lowest_empty": -3.77}, "HSE06-D3(BJ)": {"highest_filled": -5.8, "lowest_empty": -3.61}}, "dipole_e_Å": -0.17}, {"state": "the leaving gas", "is": "a molecule of H₂O", "lengths_Å": {"O83–H82": 0.96}, "stiff_vibrations_per_cm": [1642, 3811, 3913], "bonded_neighbours_Å": {"H82": "O83 0.96", "O83": "H85 0.96, H82 0.96"}, "loewdin_charges_e": {"H82": 0.43, "O83": -0.73, "mean of all atoms": 0.04}, "homo_lumo_gap_eV": {"r²SCAN+rVV10": 7.22, "HSE06-D3(BJ)": 7.97}}]}, "structures": {"about": "Positions in Å of the reacting groups and the atoms that hold them, with the vacuum along +z. The minima and saddles are r²SCAN+rVV10's. The slab is periodic in its plane, so two bonded atoms may be printed a cell apart.", "the path's start": "Si34 2.74 8.12 12.48; Si37 5.43 5.42 12.26; Ge41 4.07 6.60 13.84; Ge48 1.41 4.04 13.81; Si49 3.15 4.74 15.34; Si50 5.94 7.63 14.94; Ge52 5.04 3.20 15.02; F80 2.60 3.73 16.54; F81 3.02 6.00 16.55; H82 2.68 7.28 16.61; O83 2.30 8.25 16.81; H84 2.78 8.96 16.33; H85 1.34 8.30 16.53", "the saddle": "Si34 2.77 8.17 12.43; Si37 5.37 5.41 12.30; Ge41 4.04 6.67 13.85; Ge48 1.43 3.98 13.89; Si49 3.15 4.20 15.60; Si50 5.95 7.66 14.92; Ge52 5.16 3.02 15.02; F80 2.60 3.05 16.61; F81 3.24 5.34 16.78; H82 2.49 6.86 16.84; O83 2.42 7.63 16.23; H84 2.86 7.15 15.29; H85 1.47 7.88 16.10", "the path's end": "Si34 2.69 8.23 12.42; Si37 5.45 5.41 12.21; Ge41 4.20 6.85 13.63; Ge48 1.40 3.96 13.89; Si49 3.06 4.19 15.67; Si50 5.98 7.65 14.99; Ge52 5.09 3.05 15.04; F80 2.53 3.13 16.76; F81 3.16 5.47 16.64; H82 2.82 7.32 16.50; O83 2.75 8.21 16.15; H84 3.28 5.87 14.39; H85 2.36 8.74 16.85"}, "notes_on_the_results": {"doubts": ["The path's start lies 0.80 eV above the adsorbed complex. No path up to it was converged, so a higher saddle may lie there.", "At the path's start F81–H82 parted already. No saddle was located for that, and one may lie higher."]}, "run_times": ["r²SCAN+rVV10 relaxation, with the learned potential PET-MAD choosing the steps, 10 runs (80 to 85 atoms): 42 to 221 s each on 16 vCPUs (AMD EPYC, AMD EPYC 9R45, Intel Xeon, Intel Xeon 6975P-C).", "r²SCAN+rVV10 single point, with a search for lower electronic states, 13 runs (80 to 85 atoms): 61 to 192 s each on 16 vCPUs (AMD EPYC, Intel Xeon).", "search for the step's paths with the learned potential PET-MAD and D3(BJ) (85 atoms): 1,824 s on 16 vCPUs (AMD EPYC).", "starts for a second search with the learned potential PET-MAD and D3(BJ) (85 atoms): 257 s on 8 vCPUs (AMD EPYC).", "searches for saddles and their ends with a learned potential, and not DFT (85 atoms): 51 s on one shared H100.", "single points on a second search's paths with the learned potential PET-MAD and D3(BJ) (85 atoms): 89 s on 4 vCPUs (AMD EPYC).", "r²SCAN+rVV10 relaxation of a molecule in the DFT code, with the learned potential PET-MAD choosing the steps, 3 runs (2 to 3 atoms): 11 to 25 s each on 8 vCPUs (AMD EPYC, Intel Xeon).", "r²SCAN+rVV10 single point of a molecule in the DFT code, with a search for lower electronic states, 3 runs (2 to 3 atoms): 12 to 26 s each on 8 vCPUs (AMD EPYC, Intel Xeon).", "r²SCAN+rVV10 search for saddles and their ends in the DFT code, with the learned potential PET-MAD choosing the steps (85 atoms): 2,760 s on 16 vCPUs (AMD EPYC 9755).", "search for the lowest product with the learned potential PET-MAD and D3(BJ), 2 runs (82 to 85 atoms): 141 to 178 s each on 16 vCPUs (AMD EPYC, Intel Xeon).", "first guesses at the step's saddles with the learned potential PET-MAD and D3(BJ) (82 atoms): 289 s on 16 vCPUs (AMD EPYC).", "relaxations with a learned potential, and not DFT (82 atoms): 19 s on one shared H100.", "checks of the proposed structures with the learned potential PET-MAD and D3(BJ) (82 atoms): 21 s on 8 vCPUs (AMD EPYC).", "rev-vdW-DF2 single point of a molecule in the DFT code, with a search for lower electronic states, 3 runs (2 to 3 atoms): 9 to 24 s each on 8 vCPUs (AMD EPYC, Intel Xeon).", "RPBE single point of a molecule in the DFT code, with a search for lower electronic states, 3 runs (2 to 3 atoms): 6 to 11 s each on 8 vCPUs (AMD EPYC, Intel Xeon).", "HSE06-D3(BJ) single point of a molecule in the DFT code, with a search for lower electronic states, 3 runs (2 to 3 atoms): 12 to 24 s each on 8 vCPUs (AMD EPYC, Intel Xeon).", "ωB97M-V single point of a molecule in the DFT code, with a search for lower electronic states, 3 runs (2 to 3 atoms): 30 to 68 s each on 8 vCPUs (AMD EPYC, Intel Xeon).", "rev-vdW-DF2 single point, with a search for lower electronic states (80 atoms): 50 s on 16 vCPUs (AMD EPYC).", "RPBE single point, with a search for lower electronic states (80 atoms): 50 s on 16 vCPUs (AMD EPYC).", "HSE06-D3(BJ) single point, with a search for lower electronic states (80 atoms): 15 s on one H200.", "ωB97M-V single point, with a search for lower electronic states (80 atoms): 38 s on one H200.", "rev-vdW-DF2 single points on 4 structures in the DFT code, with a search for lower electronic states (85 atoms): 265 s on 16 vCPUs (Intel Xeon).", "RPBE single points on 4 structures in the DFT code, with a search for lower electronic states (85 atoms): 200 s on 16 vCPUs (Intel Xeon).", "HSE06-D3(BJ) single points on 4 structures in the DFT code, with a search for lower electronic states (85 atoms): 1,558 s on 16 vCPUs (Intel Xeon).", "ωB97M-V single points on 4 structures in the DFT code, with a search for lower electronic states (85 atoms): 7,464 s on 16 vCPUs (Intel Xeon).", "r²SCAN+rVV10 force constants by finite differences in the DFT code, 5 runs (80 to 85 atoms): 462 to 1,626 s each on 16 vCPUs (AMD EPYC, Intel Xeon).", "r²SCAN+rVV10 force constants by finite differences in the DFT code, 3 runs (2 to 3 atoms): 25 to 81 s each on 8 vCPUs (AMD EPYC, Intel Xeon)."]}